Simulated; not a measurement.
{"formula": "CaHfO3", "space_group": "I4/mcm", "property": "lattice thermal conductivity", "of": {"temperature_K": 300}, "method": {"name": "harmonic phonons by finite displacements in r²SCAN", "program": "Our DFT code for the forces and phonopy 4.13 for the interpolation, with our own scripts for the force constants and sums", "known_error": "In our tests of r²SCAN, 11 of 136 crystals with a measured structure had an imaginary mode, and in 7 crystals whose lowest mode was at 20i to 73i cm⁻¹, VASP's lay within 9 cm⁻¹ of it."}, "notes": ["The values leave out spin–orbit coupling.", "The remaining notes are on the crystal's structure and ground state.", "The gap in r²SCAN is typically 20 to 30% too narrow, by our tests.", "With spin–orbit coupling a gap in r²SCAN is usually too narrow, so it needn't be nearer the real one than the gap without."], "caution": "Some of these results are doubtful; see the notes after them.", "structure": {"cell": {"a": 5.623, "c": 8.185}, "sites": [["Ca", "4b", 0, 0.5, 0.25], ["Hf", "4c", 0, 0, 0], ["O", "4a", 0, 0, 0.25], ["O", "8h", 0.1758, 0.6758, 0]], "relaxed_in": "r²SCAN", "starting_structure": "a calculated one from the Open Quantum Materials Database"}, "values": {"conductivity_W_per_m_K": null}, "ground_state": {"method": "r²SCAN", "program": "our DFT code", "energy_above_hull_meV_per_atom": 64, "magnetic_order": "none"}, "notes_on_the_results": {"notes": ["No conductivity was calculated, since the Boltzmann equation needs every phonon to be real.", "There are imaginary modes at 10 of the 10 wavevectors that were calculated. The lowest calculated mode is 168i cm⁻¹ at Γ. It has 90% of its kinetic energy on O and 10% on Ca. O moves furthest. So the crystal would distort at 0 K, unless zero-point motion prevents it. Heat can make such a structure stable, which harmonic phonons can't show.", "The remaining notes are on the crystal's structure and ground state.", "The crystal lies 64 meV per atom above another structure of this formula, one from the Materials Project in space group Pnma."]}, "run_times": {"this_property": ["Our DFT code, r²SCAN single point, 26 runs: from 14 s (10 atoms, 4×4×4 k-mesh) to 45 s (20 atoms, 32 k-points) on 4 vCPUs (Intel Xeon), summing to 14 min.", "Our DFT code, r²SCAN single point, 30 runs (40 atoms, 16 k-points): 8 to 33 s each on 16 vCPUs, summing to 11 min.", "Our DFT code, r²SCAN DFPT permittivity and Born charges with their ground state (10 atoms, 75 k-points, further k-points of its own for the field's response): 24 s on 4 vCPUs (Intel Xeon).", "phonopy, phonon spectrum and thermal properties from given force constants (10 atoms): 3 s on 4 vCPUs (AMD EPYC).", "phonopy, phonon density of states from given force constants (10 atoms): 2 s on 4 vCPUs (AMD EPYC).", "Together these used 3.8 vCPU-hours."]}}